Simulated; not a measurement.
{"formula": "Na2Ag2MnCl6", "space_group": "C2/m", "property": "effective masses", "method": {"name": "r²SCAN+U+rVV10 without spin–orbit coupling or phonons, as the bare bands' conductivity masses, averaged over each edge's carriers at 300 K", "program": "The DFT code and BoltzTraP2 26.3.1", "known_error": "We have no test on magnets, whose masses depend strongly on the functional and the U."}, "notes": ["A carrier's mass is the harmonic mean over directions.", "The distance to the next band is the least at one k-point, among the states within 0.1 eV of the edge.", "The moments are held in their order, which a real crystal may have lost at 300 K. Another order, even of nearly the same energy, can halve or double a heavy mass.", "These masses can depend strongly on the U, and with the same U two codes differed by a quarter in one of our tests. Real carriers in such a crystal may hop as small polarons, which are left out.", "The remaining notes are on the crystal's structure and ground state.", "In our tests on five chlorides and bromides, the gap in r²SCAN with a U was up to 1.5 eV too narrow.", "r²SCAN+U+rVV10 can choose the wrong magnetic order, or give one to a crystal that really has none."], "caution": "The crystal's structure or ground state is in some doubt; see the notes after the results.", "structure": {"cell": {"a": 6.789, "b": 11.554, "c": 6.592, "beta": 109.94}, "sites": [["Na", "4g", 0, 0.3354, 0], ["Ag", "4h", 0, 0.1759, 0.5], ["Mn", "2a", 0, 0, 0], ["Cl", "4i", 0.2263, 0, 0.7676], ["Cl", "8j", 0.234, 0.1584, 0.2413]], "relaxed_in": "r²SCAN+U+rVV10 (U = 1.7 eV on Mn)", "starting_structure": "a calculated one from the Alexandria database"}, "values": {"electron_mass_mₑ": 0.4, "electron_masses_by_direction_mₑ": {"at 10° from the normal to the ab plane": 0.38, "along b": 0.39, "at 10° from a": 0.44}, "electron_density_of_states_mass_mₑ": 0.39, "effective_density_of_conduction_states_at_300_K_per_cm3": 6.2e+18, "distance_to_the_next_conduction_band_of_its_spin_eV": 0.92, "hole_mass_mₑ": 2.1, "hole_masses_by_direction_mₑ": {"at 10° from the normal to the ab plane": 1.5, "along b": 1.5, "at 10° from a": 13}, "hole_density_of_states_mass_mₑ": 2.7, "effective_density_of_valence_states_at_300_K_per_cm3": 1.1e+20, "distance_to_the_next_valence_band_of_its_spin_eV": 0.04}, "ground_state": {"method": "r²SCAN+U+rVV10", "program": "dft", "energy_above_hull_meV_per_atom": 22, "magnetic_order": "antiferromagnetic"}, "notes_on_the_results": {"notes": ["The magnetic cell is twice as large as the crystal's primitive cell. That folds the bands, so the next band can be the same one, brought from another wavevector.", "The remaining notes are on the crystal's structure and ground state.", "The crystal's relaxation moved far from the starting structure."]}, "run_times": {"this_property": ["r²SCAN+U+rVV10 single point with band energies, 6 runs (22 atoms, 96 k-points, spin-polarised): from 18 s (bands at 42 k-points) to 2.5 min (bands at 266 k-points) on 16 vCPUs, summing to 9.7 min.", "BoltzTraP2, band interpolation and Boltzmann transport (22 atoms, 16 bands, 583 irreducible k-points): 21 s on 4 vCPUs (Intel Xeon).", "Together these used 2.6 vCPU-hours."]}}